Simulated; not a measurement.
{"formula": "BN", "space_group": "P6_3/mmc", "property": "point defect", "of": {"defect": "Sc on B's site"}, "method": {"name": "HSE06 supercell at one k-point, with the atoms relaxed from where r²SCAN+rVV10 left them after a search in PBEsol, and corrected for its size", "program": "VASP 6.6.1, with our DFT code for the band gap and the permittivities, and pydefect 0.10.1 for the correction", "known_error": "This sort of defect wasn't checked systematically, but donors' levels deeper than 0.1 eV were 0.3 eV from measured ones on average, and anion vacancies' 0.5 eV; those tests had no relaxation in the hybrid. This method failed a later check on 3d metals on a host atom's site, though it would have passed without the cases in Ge. It missed 10 of 29 measured levels, and we allowed at most a fifth. With each missed one put at a band edge, it was off by 22% of the gap on average, and a guess of mid-gap by 22%. That leaves out 16 more, which it hadn't settled or hadn't been run for. Of the 14 in hosts other than Ge it missed 1, and was off by 9%, against that guess's 22%."}, "notes": ["Charges from +2 to −2 were calculated, in a supercell of 96 atoms whose images lie 9.9 Å apart. There, at one mean-value k-point, away from Γ, VASP relaxed 14 defect structures with PBEsol, and then, with r²SCAN+rVV10, the best at each charge that the defect held. A relaxation stops, often at its first step in the second functional, once it is predicted to gain under 4 meV more in the first or 8 meV in the second, and that gain is counted. One that runs out of steps may have up to 50 meV left. The size correction (after Kumagai and Oba) uses a static permittivity of 3.2 to 6.3 by axis.", "An electron that might trap itself beside it wasn't sought.", "The remaining notes are on the crystal's structure and ground state.", "The gap in r²SCAN+rVV10 is typically 20 to 30% too narrow, by our tests."], "caution": "Some of these results are doubtful; see the notes after them.", "values": {"stable_charges": null, "transition_levels": null}, "structure": {"cell": {"a": 2.501, "c": 6.526}, "sites": [["B", "2c", "1/3", "2/3", 0.25], ["N", "2d", "1/3", "2/3", 0.75]], "relaxed_in": "r²SCAN+rVV10", "starting_structure": "a measured one from the Crystallography Open Database"}, "ground_state": {"method": "r²SCAN+rVV10", "program": "our DFT code", "energy_above_hull_meV_per_atom": 0, "magnetic_order": "none"}, "notes_on_the_results": {"notes": ["The defect's levels aren't settled, since at a charge of −2 the whole cell rearranged. Started from the same rearrangement, the perfect supercell gains nothing that matters in PBEsol, so the rearrangement is the defect's own, and reaches too far for this cell. The study goes on without counting those runs of the defect, so none of the numbers below is settled. That leaves no calculated state at a charge of −2, though one there may be stable. It may lie far lower, so any formation energy below may be far too high, and any charge beyond those that were calculated is a guess.", "VASP then relaxed the perfect cell and six of the defect's structures in HSE06, on the same lattice but without dispersion forces. The perfect cell's atoms hardly moved. The valence-band top is the perfect cell's highest level, moved by r²SCAN's step from its k-point to the true top, and the gap of 5.5 eV is HSE06's by our DFT code.", "Its levels in HSE06 aren't settled, since the study in r²SCAN, with self-interaction taken out, traps a hole on it, and the hybrid binds it less than that study does, and by under 0.6 eV if at all, starting from a structure from that study.", "Counting from the valence-band top, the study from r²SCAN+rVV10's energies, in the same gap, has (+1/0) at 0.80 eV; (0/−1) at 5.00 eV. That study's energy at a charge of +1 isn't plain r²SCAN's, whose self-interaction tends to spread a carrier. The trapped hole's energy is taken from its orbital, as calculated in the same structure without that carrier.", "These further numbers aren't settled. A state at a charge of −2 isn't counted, since the whole cell rearranged before the hybrid's own relaxation. If it is counted, then by HSE06's own states, at +2, +1, 0, −1 and −2, (+1/0) lies 0.30 eV above the valence-band top, and (0/−2) lies 1.13 eV below the conduction-band bottom.", "No functional gave this defect settled charges or levels, so there are none to compare.", "Across a series of dopants on B's site in this crystal, r²SCAN+rVV10, HSE06 and DD-RSH-CAM mostly agree on the trend of the levels that all three give as values. Among 12 dopants, 66 pairs of those levels have the same charges and lie at least 5% of the gap apart in some functional, and all three put 54 of these pairs in the same order. That leaves out any level that one of them doesn't settle, on which they may agree less. On whether a dopant can turn positive, negative, both or neither anywhere in the gap, they agree for 9 of the 9 whose stable charges all three give."]}, "run_times": {"this_property": ["Our DFT code, r²SCAN single point, 2 runs (4 atoms): 3 s (324 k-points) and 7 s (1,350 k-points) on 4 vCPUs.", "Our DFT code, r²SCAN single point with band energies, 4 runs (4 atoms): from 2 s (720 k-points, bands at 4 k-points) to 4 s (324 k-points, bands at 140 k-points) on 4 vCPUs, summing to 12 s.", "Our DFT code, HSE06 single point with band energies (4 atoms, 192 k-points, bands at 6 k-points): 12 s on 16 vCPUs (AMD EPYC).", "Our DFT code, r²SCAN DFPT Γ-point phonons, permittivity and Born charges with their ground state (4 atoms, 324 k-points, further k-points of its own for the field's response): 8 s on 4 vCPUs (Intel Xeon 6975P-C).", "pydefect, finite-size charge corrections, 25 runs: 2 to 8 s each on 4 vCPUs, summing to 84 s.", "Its runs, timed or not, include those on the perfect crystal, and the semilocal search for the defect's structures."]}}